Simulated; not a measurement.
{"formula": "Ba2AgSb", "space_group": "Fm-3m", "property": "point defect", "of": {"defect": "interstitial H"}, "method": {"name": "HSE06 supercell at one k-point, with the atoms held where r²SCAN+rVV10 left them after a search in PBEsol, and corrected for its size", "program": "VASP 6.6.1, with our DFT code for the band gap and the permittivities, and pydefect 0.10.1 for the correction", "known_error": "Hydrogen's levels were 0.09 eV from measured ones on average in eight semiconductors."}, "notes": ["Charges from +1 to −1 were calculated, in a supercell of 48 atoms whose images lie 11.7 Å apart. There, at one mean-value k-point, away from Γ, VASP relaxed eleven defect structures with PBEsol, and then, with r²SCAN+rVV10, the best at each charge that the defect held. A relaxation stops, often at its first step in the second functional, once it is predicted to gain under 4 meV more in the first or 8 meV in the second, and that gain is counted. One that runs out of steps may have up to 50 meV left. The size correction (after Kumagai and Oba) uses a static permittivity of 34.", "VASP then ran HSE06 on three of the defect's structures and on the perfect cell, with the atoms held. Those are the states that were stable in r²SCAN or might become so, and the hybrid hasn't tested any other charge. The valence-band top is the perfect cell's highest level, moved by r²SCAN's step from its k-point to the true top, and the gap of 0.5 eV is HSE06's by our DFT code. These values leave out spin–orbit coupling, which hardly changes the ground state's gap.", "Only its likeliest places were calculated, so a lower one may have been missed. Only the nearest neighbours are listed, so longer bonds may be left out."], "caution": "Some of these results are doubtful; see the notes after them.", "structure": {"cell": {"a": 8.259}, "sites": [["Ba", "8c", 0.25, 0.25, 0.25], ["Ag", "4a", 0, 0, 0], ["Sb", "4b", 0.5, 0.5, 0.5]], "relaxed_in": "r²SCAN+rVV10", "starting_structure": "a calculated one from the Alexandria database"}, "values": {"host_band_gap_eV": 0.48, "stable_charges": [1, -1], "further_charges_may_be_stable": true, "transition_levels": [{"charges": "+1/-1", "above_valence_band_eV": 0.41, "below_conduction_band_eV": 0.07}]}, "ground_state": {"method": "r²SCAN+rVV10", "program": "our DFT code", "energy_above_hull_meV_per_atom": 48, "magnetic_order": "none"}, "notes_on_the_results": {"notes": ["As the Fermi level rises through the gap, the defect's charge goes from +1 to −1. (+1/−1) lies 0.41 eV above the valence-band top and 0.07 eV below the conduction-band bottom. It takes more than one electron at once, but there the charge 0 lies 0.06 eV higher by a hydrogen-like estimate, so near that a negative U isn't shown.", "Counting from the valence-band top, the study from r²SCAN+rVV10's energies, in the same gap, has (+1/−1) at 0.35 eV.", "At a charge of +1, it has 1 Ag at 1.74 Å, and one Ag atom has moved 0.8 Å away from it. At a charge of −1, it has 1 Ag at 1.84 Å.", "The level (+1/−1) lies so near the conduction-band bottom that the charge −1 may not be stable.", "The remaining notes are on the crystal's structure and ground state.", "In r²SCAN+rVV10, a gap as narrow as this crystal's is often half the real one, or less."]}, "run_times": {"this_property": ["Our DFT code, r²SCAN single point, 2 runs (4 atoms): 5 s (4×4×4 k-mesh) and 6 s (7×7×7 k-mesh) on 4 vCPUs (AMD EPYC).", "Our DFT code, r²SCAN single point with band energies, 4 runs (4 atoms, 6×6×6 k-mesh): from 5 s (bands at 7 k-points) to 8 s (bands at 49 k-points) on 4 vCPUs (AMD EPYC), summing to 26 s.", "Our DFT code, HSE06 single point with band energies (4 atoms, 5×5×5 k-mesh, bands at 5 k-points): 57 s on 16 vCPUs (AMD EPYC).", "Our DFT code, r²SCAN single point with band energies (4 atoms, 5×5×5 k-mesh, bands at 4 k-points): 5 s on 4 vCPUs (Intel Xeon).", "Our DFT code, r²SCAN DFPT Γ-point phonons, permittivity and Born charges with their ground state (4 atoms, 6×6×6 k-mesh, 9×9×9 k-mesh for the density and further k-points of its own for the field's response): 98 s on 4 vCPUs (Intel Xeon).", "pydefect, finite-size charge corrections, 13 runs: 2 to 3 s each on 4 vCPUs, summing to 30 s.", "Its runs, timed or not, include those on the perfect crystal, and the semilocal search for the defect's structures."]}}